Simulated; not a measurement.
{"formula": "K3Na2SnP3", "space_group": "Cmce", "property": "point defect", "of": {"defect": "Na on Sn's site"}, "method": {"name": "HSE06 supercell at one k-point, with the atoms held where r²SCAN+rVV10 left them after a search in PBEsol, and corrected for its size", "program": "VASP 6.6.1, with our DFT code for the band gap and the permittivities, and pydefect 0.10.1 for the correction", "known_error": "This sort of defect wasn't checked systematically, but donors' levels deeper than 0.1 eV were 0.3 eV from measured ones on average, and anion vacancies' 0.5 eV; it binds localised holes less deeply than our study in r²SCAN, by up to 2 eV in the widest gaps."}, "notes": ["Charges from +3 to −3 were calculated, in a supercell of 72 atoms whose images lie 10.5 Å apart. There, at one mean-value k-point, away from Γ, VASP relaxed 27 defect structures with PBEsol, and then, with r²SCAN+rVV10, the best at each charge that the defect held. A relaxation stops, often at its first step in the second functional, once it is predicted to gain under 4 meV more in the first or 8 meV in the second, and that gain is counted. One that runs out of steps may have up to 50 meV left. The size correction (after Kumagai and Oba) uses a static permittivity of 8.6 to 13.2 by axis.", "Each charge's spin was chosen at a k-point that splits degenerate levels, and in PBEsol unless another came close there, so a higher one may be the true one. This Na has no valence electron left to give once the defect's charge is −3, so at +1 the further holes are on the host's atoms. Only the nearest neighbours are listed, so longer bonds may be left out.", "The remaining notes are on the crystal's structure and ground state.", "The gap in r²SCAN+rVV10 is typically 20 to 30% too narrow, by our tests."], "caution": "Some of these results are doubtful; see the notes after them.", "values": {"host_band_gap_eV": 1.82, "stable_charges": [2, 1, -1, -2, -3], "transition_levels": [{"charges": "+2/+1", "above_valence_band_eV": 0.45, "below_conduction_band_eV": 1.38}, {"charges": "+1/-1", "above_valence_band_eV": 0.62, "below_conduction_band_eV": 1.21}, {"charges": "-1/-2", "above_valence_band_eV": 1.16, "below_conduction_band_eV": 0.67}, {"charges": "-2/-3", "above_valence_band_eV": 1.55, "below_conduction_band_eV": 0.27}]}, "structure": {"cell": {"a": 19.827, "b": 6.617, "c": 14.904}, "sites": [["K", "8f", 0, 0.2359, 0.1802], ["K", "16g", 0.1673, 0.228, 0.8239], ["Na", "8d", 0.0808, 0, 0], ["Na", "8d", 0.2446, 0, 0], ["Sn", "8d", 0.4114, 0, 0], ["P", "8f", 0, 0.2043, 0.407], ["P", "16g", 0.1583, 0.2205, 0.604]], "relaxed_in": "r²SCAN+rVV10", "starting_structure": "a calculated one from the Materials Project"}, "ground_state": {"method": "r²SCAN+rVV10", "program": "our DFT code", "energy_above_hull_meV_per_atom": 0, "magnetic_order": "none"}, "notes_on_the_results": {"notes": ["VASP then ran HSE06 on eight of the defect's structures and on the perfect cell, with the atoms held. Those are the states that were stable in r²SCAN or might become so, and the hybrid hasn't tested any other charge. The valence-band top is the perfect cell's highest level, moved by r²SCAN's step from its k-point to the true top, and the gap of 1.8 eV is HSE06's by our DFT code. These values leave out spin–orbit coupling, which hardly changes the ground state's gap.", "As the Fermi level rises through the gap, the defect's charge goes from +2 to +1, then −1, then −2, then −3. (+2/+1) lies 0.45 eV above the valence-band top and 1.38 eV below the conduction-band bottom. (+1/−1) lies 0.62 eV above the valence-band top and 1.21 eV below the conduction-band bottom. It takes more than one electron at once (negative U), and there the charge 0 lies 0.32 eV higher. (−1/−2) lies 1.16 eV above the valence-band top and 0.67 eV below the conduction-band bottom. (−2/−3) lies 1.55 eV above the valence-band top and 0.27 eV below the conduction-band bottom.", "Counting from the valence-band top, the study from r²SCAN+rVV10's energies, in the same gap, has (+2/+1) at 0.41 eV; (+1/−1) at 0.48 eV; (−1/−2) unsettled at 1.05 eV; (−2/−3) at 1.74 eV. That study's energy at a charge of −2 isn't plain r²SCAN's, whose self-interaction tends to spread a carrier. The trapped hole's energy is taken from its orbital, as calculated in the same structure without that carrier.", "At a charge of −3, it has 4 P at 2.87 Å, 3 Na at 3.20 Å, 3 K at 3.32 to 3.48 Å and 1 Sn at 3.35 Å, where Sn had 4 P at 2.54 to 2.61 Å, 3 Na at 3.31 Å, 1 Sn at 3.51 Å and 1 K at 3.65 Å. At a charge of −2, with one unpaired electron and 61% of the atoms' spin on one P, it has 4 P at 2.82 to 2.90 Å, 3 Na at 3.19 to 3.26 Å, 2 K at 3.32 to 3.43 Å and 1 Sn at 3.35 Å, where Sn had 4 P at 2.54 to 2.61 Å, 3 Na at 3.31 Å and 1 Sn at 3.51 Å. At a charge of −1, with two unpaired electrons and 67% of the atoms' spin on two P, it has 4 P at 2.79 to 2.85 Å, 3 Na at 3.25 to 3.29 Å and 1 Sn at 3.36 Å, where Sn had 4 P at 2.54 to 2.61 Å, 3 Na at 3.31 Å and 1 Sn at 3.51 Å. At a charge of +1, it has 4 P at 2.76 to 3.21 Å and 2 Na at 3.21 to 3.29 Å, where Sn had 4 P at 2.54 to 2.61 Å and 2 Na at 3.31 Å, and lies 0.3 Å off the site, and one P atom has moved 3.7 Å off its site, and two P have formed a bond of 2.26 Å. At a charge of +2, with one unpaired electron and 65% of the atoms' spin on two P, it has 4 P at 2.75 to 3.26 Å and 2 Na at 3.27 to 3.32 Å, where Sn had 4 P at 2.54 to 2.61 Å and 2 Na at 3.31 Å, and lies 0.3 Å off the site, and one P atom has moved 3.7 Å off its site, and two P have formed a bond of 2.18 Å.", "With self-interaction taken out, the study in r²SCAN traps a hole 1.74 eV from the valence-band top, at a charge of −2. Methods can differ by half an eV or more on such a carrier, even on one structure.", "That near the conduction-band bottom, and at so high a charge, (−2/−3) may not lie in the gap at all, given the error of the correction for the cell's size."]}, "run_times": {"this_property": ["Our DFT code, r²SCAN single point (36 atoms, 12 k-points): 25 s on 4 vCPUs (AMD EPYC).", "Our DFT code, r²SCAN single point (36 atoms, 48 k-points): 17 s on 16 vCPUs (AMD EPYC).", "Our DFT code, r²SCAN single point with band energies, 3 runs (36 atoms): from 10 s (24 k-points, bands at 4 k-points) to 27 s (12 k-points, bands at 59 k-points) on 16 vCPUs (AMD EPYC), summing to 57 s.", "Our DFT code, HSE06 single point with band energies (36 atoms, 6 k-points, bands at 2 k-points): 2.8 min on 32 vCPUs (Intel Xeon).", "Our DFT code, r²SCAN DFPT Γ-point phonons, permittivity and Born charges with their ground state (36 atoms, 16 k-points, further k-points of its own for the field's response): 3.0 min on 16 vCPUs (AMD EPYC).", "pydefect, finite-size charge corrections, 39 runs: 2 to 5 s each on 4 vCPUs, summing to 87 s.", "Its runs, timed or not, include those on the perfect crystal, and the semilocal search for the defect's structures."]}}